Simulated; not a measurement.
{"formula": "ScMn2Ga4", "space_group": "I4/mmm", "property": "relaxed structure and formation energy", "method": {"name": "r²SCAN", "program": "dft", "known_error": "On magnetic metals in our tests, it missed measured formation enthalpies by 0.08 eV per atom and volumes by 2% on average. Its competing phases and elements may have used any of our builds. Put on one zero, their energies agreed within 0.13 meV per atom in nine of ten, but about one magnetic run in fifty ended in another state."}, "notes": ["A learned potential took the relaxation's first steps, and DFT finished it. No distortion of lower symmetry was looked for, except any that an order of spins or orbitals brings, so the crystal may be unstable against one.", "The hull is built from a list of measured and predicted phases of these elements, in the same method. Most of those were relaxed by a learned potential and then loosely by DFT, which in a few left the potential's cell as it was.", "In our tests the cohesive energies of 22 transition metals missed by 0.4 eV per atom on average, and a compound carries its elements' errors in proportion.", "The states at the Fermi level are averaged over about 0.1 eV.", "The formation energy is relative to hcp Sc (ferromagnetic in r²SCAN, unlike the real metal; the moments lower that metal by about 40 meV per Sc atom), antiferromagnetic δ-Mn (lower in r²SCAN than its usual form) and α-Ga.", "Our list of phases has no other structure of this formula, so none was compared.", "r²SCAN can give a metal moments that are too large, or that the real one lacks, and can choose the wrong order."], "values": {"formation_energy_eV_per_atom": -0.381, "energy_above_hull_meV_per_atom": 21, "cohesive_energy_eV_per_atom": 3.5, "band_gap_eV": 0.0, "states_at_fermi_level_per_eV_per_atom": 0.39, "unenhanced_sommerfeld_coefficient_mJ_per_K2_per_mol_of_atoms": 0.93, "density_g_per_cm3": 6.6, "volume_Å3_per_atom": 15.58, "magnetic_order": "antiferromagnetic", "kind_of_order_is_decided_in_this_method": true, "net_moment_μB_per_formula_unit": 0.0, "dimensions_of_bonding": 3, "is_polar": false, "nearest_neighbours_Å": {"Ga–Ga": 2.57, "Mn–Mn": 2.6, "Sc–Ga": 2.76}, "neighbours": {"Sc": "12 Ga (4 at 2.76 and 8 at 3.17 Å)", "Mn": "2 Mn at 2.60 Å and 8 Ga at 2.67 Å", "Ga": "4 Ga (2 at 2.57 and 2 at 2.77 Å), 4 Mn at 2.67 Å and 3 Sc (1 at 2.76 and 2 at 3.17 Å)"}, "shortest_distances_of_other_pairs_Å": {"Sc–Mn": 3.49}, "lowest_mixture_of_other_formulas": [{"formula": "MnGa", "space_group": "P4/mmm", "share_of_atoms": 0.571, "formation_energy_eV_per_atom": -0.236, "structure_is_from": "the Materials Project"}, {"formula": "ScGa2", "space_group": "Imma", "share_of_atoms": 0.429, "formation_energy_eV_per_atom": -0.624, "structure_is_from": "the Materials Project"}], "energy_above_that_mixture_meV_per_atom": 21}, "structure": {"cell": {"a": 6.474, "c": 5.206}, "sites": [["Sc", "2a", 0, 0, 0], ["Mn", "4d", 0, 0.5, 0.25], ["Ga", "8h", 0.3014, 0.3014, 0]], "relaxed_in": "r²SCAN", "before_relaxation": {"source": "a calculated one from the Alexandria database", "space_group": "I4/mmm", "cell": {"a": 6.407, "c": 5.174}, "sites": [["Sc", "2a", 0, 0, 0], ["Mn", "4d", 0, 0.5, 0.25], ["Ga", "8h", 0.3001, 0.3001, 0]]}}, "notes_on_the_results": {"notes": ["The relaxed crystal is itself among the listed phases, one built by analogy with a form of ScV₂Ga₄."]}, "run_times": {"relaxation_and_ground_state": ["The learned potential PET-OMat, first guess at the structure, which DFT may not use (7 atoms): 8 s on 4 vCPUs (Intel Xeon).", "r²SCAN single point, 11 runs (spin-polarised): from 6 s (7 atoms, 96 k-points) to 21 s (14 atoms, 160 k-points, light settings) on 4 vCPUs (AMD EPYC), summing to 2.1 min.", "r²SCAN single point, 5 runs (spin-polarised): from 7 s (14 atoms, 180 k-points, light settings) to 12 s (28 atoms, 96 k-points, light settings) on 16 vCPUs, summing to 47 s.", "r²SCAN relaxation, 3 runs (spin-polarised): from 10 s (7 atoms, 320 k-points, 7 steps) to 34 s (14 atoms, 180 k-points, 5 steps) on 16 vCPUs (Intel Xeon), summing to 57 s.", "r²SCAN single point with band energies (14 atoms, 384 k-points, bands at 118 k-points, spin-polarised): 13 s on 16 vCPUs (AMD EPYC).", "Together these used 40 vCPU-minutes."]}}